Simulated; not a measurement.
{"material": "amorphous In₆₈Sn₃₂ oxide", "family": "amorphous oxide semiconductors", "design": {"base": "In", "second": "Sn", "second_percent": 32, "third": null, "third_percent": 0, "fourth": null, "fourth_percent": 0}, "nominal_atomic_percent": {"In": 25.56, "O": 62.41, "Sn": 12.03}, "method": "One cell of this glass, which learned potentials quenched from the melt and DFT then relaxed. One cell's values scatter about the glass's. Springs kept the hot anions from pairing. So fast a quench leaves more disorder than a real glass has, and the composition may really crystallise or unmix. VASP then calculated the cells in r²SCAN+rVV10 at one k-point, without spin. A cell counts as relaxed if no force is over 0.15 eV/Å. A learned potential proposes how the ions follow a strain or a field, and directions in which it slides are pinned. That can leave one cell's modulus a fifth too high. The moduli are Voigt's averages, an upper bound. Neighbours are counted within 1.32 times the cation's usual distance to its three nearest anions, and their means are over the cations. The mean bond length averages each kind of bond's median. The formation energy is from the elements' crystals and molecules, whose runs had their own cutoff and k-meshes, with no correction. The electrons' responses are plain r²SCAN's. The spectrum is of independent electrons on a finer mesh, with the empty bands raised by HSE06's shift. Tauc's line is fitted where α is 30,000 to 200,000 per cm, and no gap is given where it ends well below the cells' lowest transitions. The index is at 633 nm, from ε∞ in a finite field, with that spectrum's dispersion.", "check_against_measurements": {"summary": "Against measurements on dense films and bulk glasses of oxides and oxynitrides, this method's mean error, and its root-mean-square error in a change, were: density 1% low and 5% (45 cases); Young's modulus 18% low and 21% (29 cases); index 1% high and 3% (34 cases); dielectric constant κ 3% low and 37% (76 cases); Tauc gap 13% low and 23% (31 cases, and 1 with no value). Over amorphous materials of all sorts, they were 1% high and 2% for 50 bond lengths, and 1% high and 13% for 53 coordination numbers. No formation energy or thermal conductivity was compared.", "properties": {"density": {"bar": "met", "least_change_taken_as_resolved": "12%"}, "Young's modulus": {"bar": "missed, with an error in a change of 21% (23% among films), against a bar of 11% and 64% for predicting no change", "least_change_taken_as_resolved": "26%"}, "refractive index": {"bar": "missed, with an error in a change of 4.1% among films, against a bar of 3.5% and 19% for predicting no change", "least_change_taken_as_resolved": "7%"}, "dielectric constant κ": {"bar": "missed, with an error in a change of 37% (45% among films), against a bar of 15% and 90% for predicting no change", "least_change_taken_as_resolved": "57%"}, "mean bond length": {"bar": "missed, with an error in a change of 2.7% among films, against a bar of 2% and 22% for predicting no change", "least_change_taken_as_resolved": "4%"}, "mean coordination number": {"bar": "missed, with an error in a change of 13% (15% among films), against a bar of 10% and 69% for predicting no change", "least_change_taken_as_resolved": "17%"}}}, "atoms_in_the_cell": {"In": 26, "O": 63, "Sn": 12}, "density_g_per_cm3": 6.752, "youngs_modulus_gpa": 100.946, "mean_coordination": 5.711, "mean_bond_length_angstrom": 2.132, "formation_energy_ev_per_atom": -1.768, "bulk_modulus_gpa": 91.371, "shear_modulus_gpa": 38.357, "failures": [], "structure_from_the_learned_potential": {"cubic_cell_side_angstrom": 11.021, "positions_angstrom": {"In": [[1.74, 7.57, 5.895], [5.908, 1.976, 5.253], [7.672, 8.332, 3.603], [3.506, 0.981, 2.565], [3.408, 8.62, 8.63], [4.985, 6.594, 3.439], [0.767, 2.71, 9.674], [0.394, 5.862, 3.24], [2.42, 7.529, 1.061], [5.139, 9.362, 0.306], [7.726, 5.584, 6.036], [1.041, 10.383, 7.248], [3.391, 4.529, 5.842], [9.535, 0.235, 9.158], [0.812, 9.704, 3.352], [5.278, 5.983, 0.173], [0.259, 5.046, 6.978], [4.362, 9.809, 4.871], [3.058, 5.03, 8.903], [2.929, 4.118, 2.487], [1.804, 10.751, 10.982], [9.148, 10.243, 1.034], [10.611, 2.241, 1.824], [7.572, 7.892, 8.879], [4.56, 2.118, 10.584], [9.256, 0.725, 4.57]], "O": [[5.147, 1.398, 8.696], [8.918, 8.412, 1.925], [9.443, 6.598, 10.197], [5.345, 0.383, 3.613], [0.34, 10.28, 9.514], [3.46, 8.623, 6.366], [4.252, 2.669, 6.188], [8.514, 7.292, 5.238], [0.222, 0.898, 3.516], [6.993, 6.133, 7.95], [9.987, 10.566, 7.126], [1.947, 0.879, 6.143], [7.332, 4.922, 0.534], [6.951, 3.513, 6.661], [4.588, 5.009, 7.456], [2.198, 5.917, 7.123], [8.914, 9.745, 4.497], [1.307, 8.355, 8.006], [9.648, 7.649, 7.814], [0.249, 6.264, 5.234], [0.909, 4.827, 9.254], [3.21, 5.602, 4.087], [7.912, 3.52, 9.131], [9.338, 4.517, 6.905], [6.733, 7.513, 10.798], [0.609, 3.682, 3.181], [9.278, 1.206, 0.085], [6.354, 2.635, 3.321], [5.688, 8.365, 4.207], [4.994, 4.208, 9.99], [1.781, 5.424, 1.232], [8.621, 0.659, 2.596], [2.776, 2.729, 8.962], [0.434, 9.181, 5.407], [3.591, 2.649, 1.277], [5.462, 9.379, 9.133], [0.822, 7.379, 10.722], [1.141, 1.651, 0.401], [8.961, 9.31, 10.019], [10.374, 2.039, 8.359], [6.514, 2.089, 0.508], [2.843, 10.243, 3.465], [10.321, 3.637, 0.017], [10.018, 5.868, 1.71], [6.346, 5.138, 4.497], [2.762, 10.798, 8.505], [6.812, 10.198, 1.253], [7.451, 9.259, 7.262], [1.442, 7.7, 2.932], [0.275, 10.069, 1.369], [8.627, 3.285, 2.057], [2.866, 2.48, 3.884], [10.128, 2.278, 5.565], [2.995, 9.075, 10.753], [7.212, 6.504, 2.537], [7.782, 1.013, 8.473], [4.489, 7.601, 1.52], [3.752, 6.74, 9.852], [1.536, 3.588, 6.221], [5.002, 4.95, 2.027], [4.071, 0.222, 0.617], [5.01, 0.125, 6.406], [7.701, 1.176, 5.88]], "Sn": [[6.315, 10.825, 7.922], [8.744, 2.549, 7.2], [6.967, 4.415, 2.634], [1.054, 2.277, 4.827], [10.73, 8.303, 9.385], [0.052, 5.53, 11.017], [6.212, 4.318, 8.367], [3.465, 1.378, 7.487], [6.696, 0.964, 2.171], [8.26, 3.072, 0.017], [8.357, 6.785, 0.88], [9.323, 8.871, 6.245]]}}, "structure_relaxed_by_dft": {"cubic_cell_side_angstrom": 11.004, "positions_angstrom": {"In": [[1.757, 7.554, 5.864], [5.896, 1.989, 5.241], [7.652, 8.341, 3.577], [3.49, 0.984, 2.569], [3.411, 8.597, 8.614], [4.968, 6.588, 3.438], [0.758, 2.705, 9.654], [0.381, 5.855, 3.253], [2.412, 7.524, 1.06], [5.14, 9.337, 0.304], [7.703, 5.569, 6.019], [1.046, 10.368, 7.23], [3.39, 4.527, 5.83], [9.521, 0.231, 9.141], [0.79, 9.685, 3.347], [5.267, 5.976, 0.175], [0.247, 5.072, 6.988], [4.353, 9.803, 4.862], [3.051, 5.027, 8.891], [2.911, 4.12, 2.485], [1.824, 10.743, 10.951], [9.148, 10.221, 1.03], [10.607, 2.24, 1.825], [7.561, 7.873, 8.862], [4.545, 2.114, 10.573], [9.243, 0.722, 4.562]], "O": [[5.156, 1.408, 8.686], [8.927, 8.39, 1.919], [9.422, 6.567, 10.173], [5.328, 0.369, 3.612], [0.347, 10.271, 9.499], [3.464, 8.623, 6.363], [4.243, 2.671, 6.188], [8.471, 7.281, 5.217], [0.235, 0.905, 3.51], [6.987, 6.113, 7.944], [9.97, 10.533, 7.115], [1.945, 0.892, 6.143], [7.318, 4.904, 0.534], [6.934, 3.498, 6.65], [4.585, 4.996, 7.454], [2.205, 5.924, 7.114], [8.942, 9.718, 4.463], [1.314, 8.339, 7.993], [9.65, 7.614, 7.791], [0.223, 6.275, 5.238], [0.902, 4.825, 9.237], [3.178, 5.624, 4.088], [7.907, 3.511, 9.12], [9.32, 4.51, 6.878], [6.723, 7.505, 10.785], [0.618, 3.685, 3.174], [9.263, 1.199, 0.079], [6.316, 2.624, 3.295], [5.676, 8.36, 4.199], [4.983, 4.198, 9.99], [1.789, 5.414, 1.199], [8.605, 0.649, 2.588], [2.773, 2.726, 8.959], [0.445, 9.166, 5.398], [3.572, 2.649, 1.278], [5.468, 9.372, 9.119], [0.805, 7.378, 10.716], [1.138, 1.646, 0.399], [8.948, 9.285, 9.999], [10.361, 2.028, 8.336], [6.504, 2.068, 0.503], [2.818, 10.236, 3.475], [10.302, 3.63, 0.019], [10.004, 5.854, 1.713], [6.304, 5.108, 4.495], [2.76, 10.787, 8.508], [6.811, 10.154, 1.262], [7.452, 9.243, 7.241], [1.435, 7.683, 2.934], [0.29, 10.056, 1.359], [8.619, 3.281, 2.076], [2.876, 2.496, 3.895], [10.11, 2.278, 5.556], [2.997, 9.056, 10.728], [7.198, 6.491, 2.541], [7.775, 1.013, 8.451], [4.479, 7.593, 1.53], [3.751, 6.734, 9.836], [1.518, 3.613, 6.21], [4.98, 4.939, 2.027], [4.083, 0.214, 0.63], [4.994, 0.125, 6.402], [7.68, 1.161, 5.858]], "Sn": [[6.314, 10.811, 7.899], [8.733, 2.547, 7.183], [6.938, 4.402, 2.625], [1.054, 2.284, 4.83], [10.722, 8.297, 9.359], [0.049, 5.521, 11.0], [6.204, 4.3, 8.365], [3.466, 1.38, 7.486], [6.678, 0.941, 2.164], [8.248, 3.059, 0.023], [8.345, 6.767, 0.879], [9.32, 8.839, 6.221]]}}, "run_times": ["melt and quench on the learned potential PET-MAD-S 1.6 (with VASP's single points, to correct its pressure), 6 runs (96 to 101 atoms): 2,353 to 6,083 s each on 16 vCPUs (AMD EPYC, Intel Xeon).", "r²SCAN+rVV10 relaxation in VASP, 6 runs (96 to 101 atoms): 545 to 4,155 s each on 16 vCPUs (AMD EPYC).", "r²SCAN response to a field in VASP, 4 runs (96 to 101 atoms): 1,360 to 4,954 s each on 16 vCPUs (AMD EPYC, Intel Xeon).", "r²SCAN+rVV10 force constants in VASP, 4 runs (96 to 101 atoms): 788 to 1,242 s each on 16 vCPUs (AMD EPYC, Intel Xeon).", "r²SCAN+rVV10 elastic constants in VASP, 6 runs (96 to 101 atoms): 815 to 2,564 s each on 16 vCPUs (AMD EPYC, Intel Xeon).", "HSE06 levels in VASP, 4 runs (96 to 101 atoms): 264 to 328 s each on 16 vCPUs (AMD EPYC).", "r²SCAN optical spectrum in VASP, 4 runs (96 to 101 atoms): 1,048 to 2,046 s each on 16 vCPUs (AMD EPYC)."]}